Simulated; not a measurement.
{"material": "amorphous Al₅₇Si₂₃K₂₀ oxide", "family": "silicate glasses and oxynitrides", "design": {"base": "Al", "second": "K", "second_percent": 20, "third": "Si", "third_percent": 23, "fourth": null, "fourth_percent": 0, "nitrogen": 0}, "nominal_atomic_percent": {"Al": 23.6, "K": 8.28, "O": 58.59, "Si": 9.52}, "method": "One cell of this glass, which learned potentials quenched from the melt and DFT then relaxed. One cell's values scatter about the glass's. Springs kept the hot anions from pairing. So fast a quench leaves more disorder than a real glass has, and the composition may really crystallise or unmix. VASP then calculated the cells in r²SCAN+rVV10 at one k-point, without spin. A cell counts as relaxed if no force is over 0.15 eV/Å. A learned potential proposes how the ions follow a strain or a field, and directions in which it slides are pinned. That can leave one cell's modulus a fifth too high. The moduli are Voigt's averages, an upper bound. Neighbours are counted within 1.32 times the cation's usual distance to its three nearest anions, and their means are over the cations. The mean bond length averages each kind of bond's median. The formation energy is from the elements' crystals and molecules, whose runs had their own cutoff and k-meshes, with no correction. The electrons' responses are plain r²SCAN's. The spectrum is of independent electrons on a finer mesh, with the empty bands raised by HSE06's shift. Tauc's line is fitted where α is 30,000 to 200,000 per cm, and no gap is given where it ends well below the cells' lowest transitions. The index is at 633 nm, from ε∞ in a finite field, with that spectrum's dispersion.", "check_against_measurements": {"summary": "Against measurements on dense films and bulk glasses of oxides and oxynitrides, this method's mean error, and its root-mean-square error in a change, were: density 1% low and 5% (45 cases); Young's modulus 18% low and 21% (29 cases); index 1% high and 3% (34 cases); dielectric constant κ 3% low and 37% (76 cases); Tauc gap 13% low and 23% (31 cases, and 1 with no value). Over amorphous materials of all sorts, they were 1% high and 2% for 50 bond lengths, and 1% high and 13% for 53 coordination numbers. No formation energy or thermal conductivity was compared.", "properties": {"density": {"bar": "met", "least_change_taken_as_resolved": "12%"}, "Young's modulus": {"bar": "missed, with an error in a change of 21% (23% among films), against a bar of 11% and 64% for predicting no change", "least_change_taken_as_resolved": "26%"}, "refractive index": {"bar": "missed, with an error in a change of 4.1% among films, against a bar of 3.5% and 19% for predicting no change", "least_change_taken_as_resolved": "7%"}, "dielectric constant κ": {"bar": "missed, with an error in a change of 37% (45% among films), against a bar of 15% and 90% for predicting no change", "least_change_taken_as_resolved": "45%"}, "Tauc gap": {"bar": "missed, with an error in a change of 23%, against a bar of 9% and 39% for predicting no change", "least_change_taken_as_resolved": "26%"}, "mean bond length": {"bar": "missed, with an error in a change of 2.7% among films, against a bar of 2% and 22% for predicting no change", "least_change_taken_as_resolved": "4%"}, "mean coordination number": {"bar": "missed, with an error in a change of 13% (15% among films), against a bar of 10% and 69% for predicting no change", "least_change_taken_as_resolved": "17%"}}}, "atoms_in_the_cell": {"Al": 23, "K": 9, "O": 57, "Si": 9}, "density_g_per_cm3": 2.658, "youngs_modulus_gpa": 86.054, "mean_coordination": 4.829, "mean_bond_length_angstrom": 2.113, "formation_energy_ev_per_atom": -3.04, "bulk_modulus_gpa": 64.215, "shear_modulus_gpa": 33.703, "failures": [], "structure_from_the_learned_potential": {"cubic_cell_side_angstrom": 11.075, "positions_angstrom": {"Al": [[1.57, 4.759, 5.42], [5.38, 2.891, 6.593], [6.01, 7.239, 3.457], [8.828, 3.088, 2.271], [7.424, 1.664, 0.711], [3.292, 7.587, 9.18], [8.273, 10.159, 2.277], [2.457, 8.986, 0.883], [4.443, 4.519, 4.702], [0.841, 10.313, 7.391], [7.884, 0.053, 5.365], [6.138, 9.828, 4.273], [0.264, 8.5, 9.797], [4.886, 4.828, 9.657], [0.128, 8.658, 2.041], [1.0, 7.269, 7.193], [8.729, 7.123, 2.243], [3.927, 5.908, 7.357], [10.532, 0.524, 3.49], [5.865, 1.841, 3.52], [5.676, 8.66, 6.648], [0.529, 2.665, 1.557], [9.745, 3.132, 10.23]], "K": [[8.488, 10.386, 9.223], [8.09, 5.006, 5.51], [2.458, 8.983, 4.522], [1.645, 3.738, 8.927], [3.106, 5.724, 1.89], [9.349, 8.04, 5.603], [1.394, 0.479, 10.155], [2.685, 1.652, 4.751], [5.619, 9.736, 0.23]], "O": [[9.644, 2.897, 6.572], [7.246, 9.527, 5.625], [3.525, 1.963, 0.245], [6.065, 1.521, 10.765], [0.261, 10.157, 2.998], [10.09, 7.317, 9.92], [6.308, 0.516, 4.577], [5.274, 5.816, 4.065], [4.56, 3.176, 9.265], [7.032, 2.949, 7.131], [9.269, 4.523, 3.112], [5.443, 3.037, 4.734], [0.21, 5.437, 4.57], [1.581, 7.724, 8.822], [4.447, 1.314, 2.664], [3.477, 8.335, 10.699], [4.148, 0.545, 9.258], [7.897, 6.22, 1.01], [8.859, 2.179, 9.022], [8.272, 5.896, 8.64], [6.497, 7.331, 10.171], [0.621, 4.342, 2.089], [0.063, 1.377, 4.861], [6.939, 7.835, 7.552], [10.602, 6.365, 7.507], [8.114, 0.102, 0.879], [10.19, 1.943, 2.419], [8.569, 3.028, 0.498], [3.433, 5.751, 9.144], [6.664, 9.584, 2.677], [4.436, 4.442, 6.512], [0.731, 9.093, 0.304], [11.019, 9.887, 8.83], [4.319, 1.552, 6.852], [5.515, 5.143, 0.143], [4.21, 7.673, 7.551], [5.575, 7.259, 1.71], [7.206, 2.302, 2.457], [2.803, 4.332, 4.272], [0.166, 2.536, 10.936], [1.852, 1.678, 2.144], [2.593, 10.621, 7.385], [1.134, 3.311, 6.326], [8.352, 0.698, 6.871], [0.34, 0.969, 7.351], [0.717, 8.814, 6.404], [5.209, 10.198, 7.295], [10.306, 4.641, 9.554], [10.48, 6.752, 2.466], [5.159, 8.453, 4.771], [5.776, 5.58, 8.332], [1.875, 8.067, 2.242], [2.206, 6.045, 6.569], [3.14, 10.586, 1.219], [8.86, 11.011, 3.85], [7.747, 7.131, 3.686], [9.31, 8.789, 1.881]], "Si": [[10.76, 5.233, 3.059], [6.384, 6.466, 0.549], [6.892, 6.715, 8.686], [3.247, 1.076, 1.607], [8.44, 2.209, 7.467], [9.863, 6.057, 8.939], [0.014, 2.131, 6.283], [4.635, 1.823, 10.135], [4.054, 0.165, 7.65]]}}, "structure_relaxed_by_dft": {"cubic_cell_side_angstrom": 11.012, "positions_angstrom": {"Al": [[1.558, 4.741, 5.387], [5.354, 2.881, 6.55], [5.933, 7.175, 3.427], [8.758, 3.103, 2.287], [7.411, 1.686, 0.673], [3.272, 7.542, 9.112], [8.236, 10.149, 2.218], [2.456, 8.902, 0.896], [4.388, 4.461, 4.648], [0.837, 10.27, 7.355], [7.838, 0.047, 5.35], [6.117, 9.776, 4.202], [0.251, 8.441, 9.743], [4.834, 4.787, 9.597], [0.123, 8.584, 2.039], [0.98, 7.24, 7.123], [8.65, 7.107, 2.207], [3.901, 5.872, 7.297], [10.48, 0.522, 3.49], [5.836, 1.82, 3.501], [5.69, 8.612, 6.583], [0.525, 2.66, 1.586], [9.712, 3.128, 10.185]], "K": [[8.403, 10.242, 9.153], [8.22, 5.094, 5.667], [2.48, 8.974, 4.493], [1.682, 3.626, 8.886], [3.098, 5.657, 1.854], [9.403, 8.083, 5.373], [1.346, 0.451, 10.142], [2.671, 1.602, 4.77], [5.587, 9.697, 0.161]], "O": [[9.587, 2.888, 6.563], [7.208, 9.45, 5.576], [3.48, 1.952, 0.268], [6.027, 1.511, 10.703], [0.25, 10.075, 3.009], [10.003, 7.269, 9.854], [6.268, 0.514, 4.581], [5.158, 5.767, 3.967], [4.502, 3.142, 9.205], [6.991, 2.937, 7.114], [9.192, 4.534, 3.14], [5.42, 3.017, 4.705], [0.198, 5.459, 4.574], [1.558, 7.678, 8.754], [4.408, 1.299, 2.679], [3.464, 8.273, 10.636], [4.096, 0.509, 9.231], [7.851, 6.168, 0.988], [8.802, 2.161, 9.013], [8.215, 5.787, 8.599], [6.457, 7.284, 10.087], [0.606, 4.343, 2.095], [0.064, 1.338, 4.884], [6.936, 7.739, 7.463], [10.504, 6.349, 7.418], [8.155, 0.146, 0.813], [10.122, 1.96, 2.455], [8.531, 3.073, 0.512], [3.394, 5.714, 9.079], [6.609, 9.637, 2.587], [4.385, 4.409, 6.454], [0.732, 9.017, 0.312], [10.942, 9.827, 8.78], [4.306, 1.538, 6.827], [5.468, 5.101, 0.147], [4.209, 7.63, 7.501], [5.538, 7.257, 1.677], [7.161, 2.28, 2.432], [2.749, 4.259, 4.222], [0.18, 2.526, 10.904], [1.813, 1.642, 2.179], [2.593, 10.542, 7.305], [1.128, 3.314, 6.31], [8.321, 0.674, 6.858], [0.366, 0.997, 7.384], [0.705, 8.792, 6.347], [5.223, 10.126, 7.292], [10.305, 4.602, 9.464], [10.403, 6.751, 2.467], [5.139, 8.4, 4.704], [5.727, 5.517, 8.265], [1.87, 7.981, 2.251], [2.197, 6.033, 6.507], [3.122, 10.503, 1.238], [8.806, 10.947, 3.829], [7.667, 7.123, 3.647], [9.239, 8.757, 1.837]], "Si": [[10.683, 5.236, 3.066], [6.337, 6.43, 0.533], [6.853, 6.64, 8.615], [3.211, 1.055, 1.628], [8.389, 2.187, 7.456], [9.808, 6.008, 8.866], [0.022, 2.127, 6.289], [4.587, 1.801, 10.09], [4.048, 0.146, 7.615]]}}, "run_times": ["melt and quench on the learned potential PET-MAD-S 1.6 (with VASP's single points, to correct its pressure), 6 runs (98 to 102 atoms): 5,362 to 9,650 s each on 4 vCPUs (AMD EPYC).", "r²SCAN+rVV10 relaxation in VASP, 6 runs (98 to 102 atoms): 242 to 1,609 s each on 16 vCPUs (AMD EPYC, Intel Xeon).", "r²SCAN response to a field in VASP, 4 runs (98 to 102 atoms): 789 to 2,060 s each on 16 vCPUs (AMD EPYC, Intel Xeon).", "r²SCAN response to a field in VASP (again, by damped steps, as the Born charges had missed their sum rule), 4 runs (98 to 102 atoms): 2,034 to 3,134 s each on 16 vCPUs (AMD EPYC).", "r²SCAN+rVV10 force constants in VASP, 4 runs (98 to 102 atoms): 475 to 953 s each on 16 vCPUs (AMD EPYC).", "r²SCAN+rVV10 elastic constants in VASP, 6 runs (98 to 102 atoms): 712 to 1,847 s each on 16 vCPUs (AMD EPYC, Intel Xeon).", "HSE06 levels in VASP, 4 runs (98 to 102 atoms): 127 to 228 s each on 16 vCPUs (AMD EPYC).", "r²SCAN optical spectrum in VASP, 4 runs (98 to 102 atoms): 516 to 1,000 s each on 16 vCPUs (AMD EPYC, Intel Xeon)."]}